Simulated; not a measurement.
{"formula": "CsRb2PdF5", "space_group": "P4/mbm", "property": "large polarons", "method": {"name": "r²SCAN, by Fröhlich's model and Feynman's solution of it, from the band masses, the Born charges and the vibrations at Γ", "program": "dft", "known_error": "In our tests on six simple semiconductors and halides, the electrons' coupling lay within 20% of the value that follows from measurements in five (listed by Devreese, arXiv:cond-mat/0004497) and was half of it in CuCl (whose measured phonon we took from memory), and holes, edges of d or f bands and compounds of Pb, Bi or Po weren't tested."}, "notes": ["Masses are in electron masses, at the polar phonons' energy from each band edge, and α is the Fröhlich coupling. The model leaves out short-range forces, which can trap a carrier whatever its α.", "Here k is in the reciprocal vectors of the cell that is given.", "The remaining notes are on the crystal's structure and ground state.", "In our tests on compounds of Rh, Ir, Pd, Pt or Au with oxygen or a halogen, the gap in r²SCAN was typically 30 to 50% narrower than HSE06's, which may itself be too wide."], "values": {"electron_frohlich_coupling": null, "electron_polaron_binding_meV": null, "electron_polaron_mass_m_e": null, "hole_frohlich_coupling": null, "hole_polaron_binding_meV": null, "hole_polaron_mass_m_e": null, "mean_longitudinal_polar_phonon_meV": 21}, "structure": {"cell": {"a": 7.552, "c": 6.399}, "sites": [["Cs", "2a", 0, 0, 0], ["Rb", "4h", 0.1749, 0.6749, 0.5], ["Pd", "2d", 0, 0.5, 0], ["F", "2b", 0, 0, 0.5], ["F", "8k", 0.3697, 0.8697, 0.2163]], "relaxed_in": "r²SCAN", "starting_structure": "a calculated one from the Materials Project"}, "ground_state": {"method": "r²SCAN", "program": "dft", "energy_above_hull_meV_per_atom": 0, "magnetic_order": "none"}, "notes_on_the_results": {"notes": ["ε∞ is 2.38 and ε₀ is 8.76, and 1/ε∞ − 1/ε₀, as a mean over directions, is 0.297. The longitudinal polar modes that screen most lie between 8 and 69 meV. One mean stands for them only roughly.", "Electrons, at R: the conductivity mass is 21, and α uses ⟨√m⟩² = 31, over 2 bands. Summed over the polar modes, α is 41.79, and with a mean phonon of 22 meV the length √(ħ/2mω) is 2.4 Å. The polaron is bound by 4120 meV, and its mass is 6600000. With the band's anisotropy, the coupling is taken to add to the polaron's mass as α = 62.89 would in a round band. The bands' mixing, which is left out, would make the polaron heavier. By direction and band, the masses run from about 9.5 to 250 or more, so one mass stands for them only roughly. The polaron's binding and mass are unsure, since so strongly coupled a carrier may well trap itself and hop, which a large polaron's model doesn't describe. None of these numbers for the electrons counts as a value, since in r²SCAN another valley at a point near k = (0.23, 0.23, 0.5), or a flat stretch of the band, lies within 0.05 eV of their edge, and the model leaves that out.", "Holes, at A: the conductivity mass is 8.5, and α uses ⟨√m⟩² = 10, over 2 bands. Summed over the polar modes, α is 24.98, and with a mean phonon of 22 meV the length √(ħ/2mω) is 4.2 Å. The polaron is bound by 1490 meV, and its mass is 98000. With the band's anisotropy, the coupling is taken to add to the polaron's mass as α = 27.98 would in a round band. The bands' mixing, which is left out, would make the polaron heavier. By direction and band, the masses run from about 4.0 to 45 or more, so one mass stands for them only roughly. The polaron's binding and mass are unsure, since so strongly coupled a carrier may well trap itself and hop, which a large polaron's model doesn't describe. None of these numbers for the holes counts as a value, since in r²SCAN another valley at Z, or a flat stretch of the band, lies within 0.05 eV of their edge, and the model leaves that out."]}, "run_times": {"this_property": ["r²SCAN DFPT Γ-point phonons, permittivity and Born charges with their ground state (18 atoms, 48 k-points, further k-points of its own for the field's response): 62 s on 16 vCPUs (AMD EPYC).", "r²SCAN single point with band energies, 2 runs (18 atoms, 36 k-points): 9 s (bands at 49 k-points) and 12 s (bands at 56 k-points) on 16 vCPUs (AMD EPYC).", "r²SCAN single point with band energies, 4 runs (18 atoms, 36 k-points): from 11 s to 13 s (both of those: bands at 7 k-points) on 4 vCPUs (AMD EPYC), summing to 47 s.", "Together these used 25 vCPU-minutes."]}}